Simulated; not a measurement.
{"formula": "C5H8N2S", "space_group": "Cmcm", "property": "effective masses", "method": {"name": "r²SCAN+rVV10 without spin–orbit coupling or phonons, as the bare bands' conductivity masses, averaged over each edge's carriers at 300 K", "program": "The DFT code and BoltzTraP2 26.3.1", "known_error": "We have no test on crystals of molecules, whose masses depend strongly on the functional, and whose real carriers often hop as small polarons."}, "notes": ["A carrier's mass is the harmonic mean over directions.", "The distance to the next band is the least at one k-point, among the states within 0.1 eV of the edge.", "Coordinates of k are in the reciprocal axes of the conventional cell.", "The remaining notes are on the crystal's structure and ground state.", "In a crystal of molecules, the gap in r²SCAN+rVV10 was typically 35 to 45% narrower than by G₀W₀ in our tests."], "values": {"electron_mass_mₑ": 1.6, "electron_masses_by_direction_mₑ": {"along b": 1.6, "along a": 1.7, "along c": 1.7}, "electron_density_of_states_mass_mₑ": 1.6, "effective_density_of_conduction_states_at_300_K_per_cm3": 4.9e+19, "conduction_bottom_at": "zone-boundary point k = (0, 1, 0)", "distance_to_the_next_conduction_band_eV": 0.64, "hole_mass_mₑ": 2.0, "hole_masses_by_direction_mₑ": {"along c": 1.6, "along a": 1.6, "along b": 4.4}, "hole_density_of_states_mass_mₑ": 2.2, "effective_density_of_valence_states_at_300_K_per_cm3": 7.9e+19, "valence_top_at": "zone-boundary point k = (0, 1, 0)", "distance_to_the_next_valence_band_eV": 0.37}, "structure": {"cell": {"a": 8.393, "b": 10.968, "c": 6.549}, "sites": [["C", "4c", 0, 0.1231, 0.25], ["C", "8g", 0.0807, 0.9277, 0.25], ["C", "8g", 0.2074, 0.5891, 0.25], ["H", "8g", 0.1323, 0.5083, 0.25], ["H", "8g", 0.1665, 0.8546, 0.25], ["H", "16h", 0.1825, 0.3564, 0.6138], ["N", "8g", 0.1289, 0.0481, 0.25], ["S", "4c", 0, 0.2767, 0.25]], "relaxed_in": "r²SCAN+rVV10", "starting_structure": "a measured one from the Crystallography Open Database"}, "ground_state": {"method": "r²SCAN+rVV10", "program": "dft", "energy_above_hull_meV_per_atom": 170, "magnetic_order": "none"}, "notes_on_the_results": {"notes": ["The remaining notes are on the crystal's structure and ground state.", "Its volume ends 7% smaller than in the measured structure from which it began. The calculation leaves out thermal and zero-point expansion."]}, "run_times": {"this_property": ["r²SCAN+rVV10 single point with band energies, 5 runs (32 atoms, 36 k-points): from 7 s (bands at 39 k-points) to 17 s (bands at 320 k-points) on 16 vCPUs (AMD EPYC), summing to 64 s.", "BoltzTraP2, band interpolation and Boltzmann transport (32 atoms, 4 bands, 295 irreducible k-points): 4 s on 4 vCPUs (AMD EPYC).", "Together these used 17 vCPU-minutes."]}}